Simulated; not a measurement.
{"formula": "Cs2K3H5", "space_group": "C2/m", "property": "electric field gradients and quadrupole couplings", "method": {"name": "r²SCAN+rVV10", "program": "dft", "known_error": "In our tests on 74 crystals, 83 quadrupole couplings of various elements lay typically 10% from the measured ones, and within 25% four times in five, though small ones can be far off."}, "notes": ["The gradients are for atoms at rest. Vzz is the tensor's principal value of largest size. A coupling is the size of eQVzz/h, for the isotope's tabulated quadrupole moment Q (Stone, IAEA, INDC(NDS)-0833, 2021). A site's number counts its element's sites in the structure's order.", "Our tests had no ²H.", "The remaining notes are on the crystal's structure and ground state.", "The gap in r²SCAN+rVV10 is typically 20 to 30% too narrow, by our tests."], "caution": "Some of these results are doubtful; see the notes after them.", "structure": {"cell": {"a": 14.603, "b": 4.168, "c": 10.48, "beta": 125.54}, "sites": [["Cs", "4i", 0.1752, 0, 0.769], ["K", "2a", 0, 0, 0], ["K", "4i", 0.3872, 0, 0.6228], ["H", "2d", 0, 0.5, 0.5], ["H", "4i", 0.1947, 0, 0.3139], ["H", "4i", 0.4131, 0, 0.0881]], "relaxed_in": "r²SCAN+rVV10", "starting_structure": "a calculated one from the Alexandria database"}, "values": {"sites": {"Cs": {"Vzz_1e21_V_per_m2": -1.99, "asymmetry": 0.04, "isotope": "133Cs", "quadrupole_coupling_size_MHz": 0.165, "highest_NQR_line_MHz": 0.035}, "K1": {"Vzz_1e21_V_per_m2": -0.43, "asymmetry": 0.18, "Vzz_axis": "along b", "isotope": "39K", "quadrupole_coupling_size_MHz": 0.623, "highest_NQR_line_MHz": 0.313}, "K2": {"Vzz_1e21_V_per_m2": 1.76, "asymmetry": 0.22, "Vzz_axis": "along b", "isotope": "39K", "quadrupole_coupling_size_MHz": 2.57, "highest_NQR_line_MHz": 1.29}, "H1": {"Vzz_1e21_V_per_m2": 0.116, "asymmetry": 0.2, "isotope": "2H", "quadrupole_coupling_size_MHz": 0.008, "highest_NQR_line_MHz": 0.0064}, "H2": {"Vzz_1e21_V_per_m2": 0.018, "asymmetry": 0.98, "isotope": "2H", "quadrupole_coupling_size_MHz": 0.0013, "highest_NQR_line_MHz": 0.0013}, "H3": {"Vzz_1e21_V_per_m2": 0.032, "asymmetry": 0.15, "isotope": "2H", "quadrupole_coupling_size_MHz": 0.0022, "highest_NQR_line_MHz": 0.0017}}}, "ground_state": {"method": "r²SCAN+rVV10", "program": "dft", "energy_above_hull_meV_per_atom": 19, "magnetic_order": "none"}, "notes_on_the_results": {"notes": ["Where the asymmetry is near 1, Vzz's sign and axis say little."]}, "run_times": {"this_property": ["r²SCAN+rVV10 single point with electric field gradients (10 atoms, 180 k-points): 3 s on 16 vCPUs (AMD EPYC)."]}}